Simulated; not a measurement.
{"material": "CaSnO₃/Ba₀.₅Sr₀.₅TiO₃ on CaSnO₃(001)", "family": "junctions of perovskite oxides", "design": {"substrate": "CaSnO3", "face": "001", "first": "CaSnO3", "second": "Ba0.5Sr0.5TiO3"}, "junction": "CaSnO₃/Ba₀.₅Sr₀.₅TiO₃ on CaSnO₃(001)", "structure": "perovskite", "substrate": "CaSnO₃", "face": "(001)", "method": {"program": "dft", "version": "0.2.0 for most permittivities and relaxations of superlattices", "settings": "PAW at 520 eV. Each layer is relaxed in r²SCAN as a strained bulk crystal. Its band edges are those of a dielectric-dependent hybrid, which is PBE0 with its share of exact exchange set once to the inverse of the layer's electronic permittivity in r²SCAN. r²SCAN adds the shifts from a finer k-mesh and from spin–orbit coupling. The potentials at the atoms of an r²SCAN superlattice line up the two layers, whose middles are held while the interfaces relax, and the barriers are the mean of its two interfaces'."}, "check_against_measurements": {"summary": "The barrier for holes was compared with five measured junctions (Schafranek et al., 2011; Treske et al., 2015; Baniecki et al., 2017; Kim et al., 2019; Hoffmann et al., 2026), which are too few for a verdict. Two of the five are photoemission values that their authors think 0.3 and 0.4 eV too small, and two more junctions were left out since laboratories disagree. Its mean error was 0.58 eV in a value, more than the measured values' mean size of 0.34 eV, and 0.43 eV in a change between two junctions, which beats predicting no change (0.73 eV) only through one of the five. Two barriers calculated as 1.1 eV were measured as 0.16 and 0.30 eV, and one calculated as −0.54 eV as 0.15 eV. HSE06, which hadn't been chosen beforehand, did better on the same five, with 0.37 eV in a value and 0.16 eV in a change. The barrier for electrons did worse than predicting no change, with a mean error of 1.2 eV on six junctions, whose values were derived from valence offsets and gaps, or from tunnelling fits that their authors call underestimates (Kim et al., 2017 and 2019; Cho et al., 2021). Alloys and the gaps are unchecked.", "properties": {"barrier for holes": {"bar": "missed, with too few cases, an error in a change of 0.43 eV, against a bar of 0.35 and 0.73 for predicting no change, and an error in a value of 0.58 eV, against a bar of 0.17", "least_change_taken_as_resolved": "0.75 eV"}}, "failed": {"barrier for electrons": "an error in a change of 0.83 eV, against a bar of 0.13 and 0.27 for predicting no change"}}, "warnings": "An alloy is one small ordered cell, the interfaces are undoped, and the atoms don't vibrate. Whether a layer could be grown, or would relax its strain, separate or take another structure, is untested. Each bulk layer keeps a centre of inversion, so a ferroelectric is calculated unpolarised. The superlattice's free planes can polarise. In five junctions with a titanate, barring their moves in the plane changed the r²SCAN line-up by up to 0.05 eV. Relaxed in the DFT code's r²SCAN, eleven alloys' lattice constants lay from 0.1% below to 0.8% above the interpolated ones, so an alloy's strains can be out by that much. Two B cations in equal amounts are in rock-salt order, whose gap may be far from a random alloy's. The layers share an AO plane at one interface and a BO₂ plane at the other, and the barriers are the mean of the two. Those planes leave no charge even where the cations' valences differ, so any electron gas is left out.", "definitions": "The barrier for electrons is the second layer's conduction edge less the first's, and that for holes is the first's valence edge less the second's. Of the four methods, the last is the result, and the only one that the check against measurements speaks of. The substrate only sets the lattice in the plane. Strain is positive under tension, against a lattice that in an alloy is interpolated linearly between calculated ones.", "barriers_from_the_first_layer_into_the_second_eV": {"r²SCAN": {"electrons": -0.532, "holes": -0.548}, "HSE06": {"electrons": -0.311, "holes": -0.631}, "dielectric-dependent hybrid": {"electrons": -0.563, "holes": -1.124}, "that hybrid with spin–orbit coupling": {"electrons": -0.575, "holes": -1.13}}, "calculated_alignment": "straddling (type I)", "layers": [{"material": "CaSnO₃", "is_an_ordered_model_of_an_alloy": false, "strains_along_the_cell_vectors_in_the_plane_percent": [0.0, 0.0], "principal_strains_in_the_plane_percent": [0.0, 0.0], "strain_along_the_growth_percent": -0.08, "mean_bonds_A": {"Sn–O": 2.063}, "mean_B_O_B_angles_degrees": {"in the plane": 147.4, "across the plane": 145.7}, "electronic_permittivity_r2scan": 3.93, "share_of_exact_exchange": 0.255, "orbitals_of_the_edges_r2scan": {"valence": {"O 2p": 0.989, "Ca 3p": 0.005}, "conduction": {"O 2s": 0.246, "O 2p": 0.224, "Sn 5s": 0.386, "Ca 3s": 0.007, "Ca 4s": 0.138}}, "gap_eV": {"r²SCAN": 3.287, "HSE06": 4.21, "dielectric-dependent hybrid": 4.982, "that hybrid with spin–orbit coupling": 4.986}, "structure_before_relaxing_A": {"symbols": ["O", "O", "O", "O", "O", "O", "O", "O", "O", "O", "O", "O", "Sn", "Sn", "Sn", "Sn", "Ca", "Ca", "Ca", "Ca"], "cell": [[5.593, 0.0, 0.0], [0.0, 5.593, 0.0], [0.0, 0.0, 7.909]], "positions": [[1.258425, 1.538075, -0.197742], [4.054925, 1.258425, 0.197742], [1.538075, 4.334575, -0.197742], [4.334575, 4.054925, 0.197742], [0.279625, 0.0, 1.97725], [2.516875, 2.7965, 1.97725], [1.258425, 1.538075, 4.152242], [4.054925, 1.258425, 3.756758], [1.538075, 4.334575, 4.152242], [4.334575, 4.054925, 3.756758], [-0.279625, 0.0, 5.93175], [3.076125, 2.7965, 5.93175], [0.0, 0.0, 0.0], [2.7965, 2.7965, 0.0], [0.0, 0.0, 3.9545], [2.7965, 2.7965, 3.9545], [2.7965, 0.0, 1.97725], [0.0, 2.7965, 1.97725], [2.7965, 0.0, 5.93175], [0.0, 2.7965, 5.93175]]}, "structure_after_relaxing_A": {"symbols": ["O", "O", "O", "O", "O", "O", "O", "O", "O", "O", "O", "O", "Sn", "Sn", "Sn", "Sn", "Ca", "Ca", "Ca", "Ca"], "cell": [[5.593, 0.0, 0.0], [0.0, 5.593, 0.0], [0.0, 0.0, 7.902447]], "positions": [[1.115917, 1.671458, 7.477641], [3.912417, 1.125042, 0.424807], [1.680583, 4.467958, 7.477641], [4.477083, 3.921542, 0.424807], [0.5728, 0.207609, 1.975612], [2.2237, 3.004109, 1.975612], [1.115917, 1.671458, 4.376031], [3.912417, 1.125042, 3.526417], [1.680583, 4.467958, 4.376031], [4.477083, 3.921542, 3.526417], [5.0202, -0.207609, 5.926836], [3.3693, 2.588891, 5.926836], [0.0, 0.0, 0.0], [2.7965, 2.7965, 0.0], [-0.0, 0.0, 3.951224], [2.7965, 2.7965, 3.951224], [2.860083, -0.270227, 1.975612], [-0.063583, 2.526273, 1.975612], [2.732917, 0.270227, 5.926836], [0.063583, 3.066727, 5.926836]]}}, {"material": "Ba₀.₅Sr₀.₅TiO₃", "is_an_ordered_model_of_an_alloy": true, "strains_along_the_cell_vectors_in_the_plane_percent": [0.13, 0.13], "principal_strains_in_the_plane_percent": [0.13, 0.13], "strain_along_the_growth_percent": -0.1, "mean_bonds_A": {"Ti–O": 1.976}, "mean_B_O_B_angles_degrees": {"in the plane": 178.2, "across the plane": 180.0}, "electronic_permittivity_r2scan": 5.85, "share_of_exact_exchange": 0.171, "orbitals_of_the_edges_r2scan": {"valence": {"O 2p": 1.0}, "conduction": {"Ti 3d": 0.999}}, "gap_eV": {"r²SCAN": 2.206, "HSE06": 3.268, "dielectric-dependent hybrid": 3.295, "that hybrid with spin–orbit coupling": 3.28}, "structure_before_relaxing_A": {"symbols": ["O", "O", "O", "O", "O", "O", "O", "O", "O", "O", "O", "O", "Ti", "Ti", "Ti", "Ti", "Ba", "Sr", "Ba", "Sr"], "cell": [[5.593, 0.0, 0.0], [0.0, 5.593, 0.0], [0.0, 0.0, 7.894066]], "positions": [[1.258425, 1.538075, -0.197347], [4.054925, 1.258425, 0.197347], [1.538075, 4.334575, -0.197347], [4.334575, 4.054925, 0.197347], [0.279657, 0.0, 1.973517], [2.516843, 2.7965, 1.973517], [1.258425, 1.538075, 4.14438], [4.054925, 1.258425, 3.749686], [1.538075, 4.334575, 4.14438], [4.334575, 4.054925, 3.749686], [-0.279657, 0.0, 5.92055], [3.076157, 2.7965, 5.92055], [0.0, 0.0, 0.0], [2.7965, 2.7965, 0.0], [0.0, 0.0, 3.947033], [2.7965, 2.7965, 3.947033], [2.7965, 0.0, 1.973517], [0.0, 2.7965, 1.973517], [2.7965, 0.0, 5.92055], [0.0, 2.7965, 5.92055]]}, "structure_after_relaxing_A": {"symbols": ["O", "O", "O", "O", "O", "O", "O", "O", "O", "O", "O", "O", "Ti", "Ti", "Ti", "Ti", "Ba", "Sr", "Ba", "Sr"], "cell": [[5.593, 0.0, 0.0], [0.0, 5.593, 0.0], [0.0, 0.0, 7.891794]], "positions": [[1.376608, 1.419903, 7.891685], [4.216579, 1.420073, 0.000247], [1.376421, 4.172927, 7.891547], [4.216392, 4.173097, 0.000109], [0.000269, -0.000197, 1.972949], [2.796196, 2.796617, 1.972949], [1.376608, 1.419903, 3.946007], [4.216579, 1.420073, 3.94565], [1.376421, 4.172927, 3.946144], [4.216392, 4.173097, 3.945788], [5.592731, 0.000197, 5.918846], [2.796804, 2.796383, 5.918846], [0.0, -0.0, 0.0], [2.7965, 2.7965, 0.0], [0.0, -0.0, 3.945897], [2.7965, 2.7965, 3.945897], [2.796624, -0.000109, 1.972949], [0.000142, 2.796464, 1.972949], [2.796376, 0.000109, 5.918846], [-0.000142, 2.796536, 5.918846]]}}], "superlattice": {"thicknesses_A": {"Ba₀.₅Sr₀.₅TiO₃": 21.7, "CaSnO₃": 25.7}, "atoms_held": [1, 3, 6, 8, 11, 14, 17, 20, 23, 26, 29, 31, 34, 36, 39, 42, 45, 48, 51, 53, 56, 59, 63, 66, 70, 73, 76, 79, 82, 85, 89, 92, 95, 98, 102, 105, 108, 111, 115, 118], "structure_before_relaxing_A": {"symbols": ["O", "O", "O", "O", "O", "O", "O", "O", "O", "O", "O", "O", "O", "O", "O", "O", "O", "O", "O", "O", "O", "O", "O", "O", "O", "O", "O", "O", "O", "O", "O", "O", "O", "Ti", "Ti", "Ti", "Ti", "Ti", "Ti", "Ti", "Ti", "Ti", "Ti", "Ti", "Ba", "Ba", "Ba", "Sr", "Sr", "Sr", "Ba", "Ba", "Sr", "Sr", "Sr", "O", "O", "O", "O", "O", "O", "O", "O", "O", "O", "O", "O", "O", "O", "O", "O", "O", "O", "O", "O", "O", "O", "O", "O", "O", "O", "O", "O", "O", "O", "O", "O", "O", "O", "O", "O", "O", "O", "O", "Sn", "Sn", "Sn", "Sn", "Sn", "Sn", "Sn", "Sn", "Sn", "Sn", "Sn", "Sn", "Sn", "Ca", "Ca", "Ca", "Ca", "Ca", "Ca", "Ca", "Ca", "Ca", "Ca", "Ca", "Ca", "Ca"], "cell": [[5.593, 0.0, 0.0], [0.0, 5.593, 0.0], [0.0, 0.0, 47.385386]], "positions": [[1.376608, 1.419903, 47.385277], [1.376608, 1.419903, 7.891685], [1.376608, 1.419903, 15.783479], [4.216579, 1.420073, 7.892041], [4.216579, 1.420073, 15.783835], [1.376421, 4.172927, 47.385139], [1.376421, 4.172927, 7.891547], [1.376421, 4.172927, 15.783341], [4.216392, 4.173097, 7.891903], [4.216392, 4.173097, 15.783697], [0.000269, 5.592803, 1.972949], [0.000269, 5.592803, 9.864743], [0.000269, 5.592803, 17.756537], [2.796196, 2.796617, 1.972949], [2.796196, 2.796617, 9.864743], [2.796196, 2.796617, 17.756537], [1.376608, 1.419903, 3.946007], [1.376608, 1.419903, 11.837801], [1.376608, 1.419903, 19.729595], [4.216579, 1.420073, 3.94565], [4.216579, 1.420073, 11.837444], [4.216579, 1.420073, 19.729238], [1.376421, 4.172927, 3.946144], [1.376421, 4.172927, 11.837938], [1.376421, 4.172927, 19.729732], [4.216392, 4.173097, 3.945788], [4.216392, 4.173097, 11.837582], [4.216392, 4.173097, 19.729376], [5.592731, 0.000197, 5.918846], [5.592731, 0.000197, 13.81064], [2.796804, 2.796383, 5.918846], [2.796804, 2.796383, 13.81064], [2.796804, 2.796383, 21.702434], [-0.0, -0.0, -0.0], [-0.0, -0.0, 7.891794], [-0.0, -0.0, 15.783588], [2.7965, 2.7965, 7.891794], [2.7965, 2.7965, 15.783588], [-0.0, -0.0, 3.945897], [-0.0, -0.0, 11.837691], [-0.0, -0.0, 19.729485], [2.7965, 2.7965, 3.945897], [2.7965, 2.7965, 11.837691], [2.7965, 2.7965, 19.729485], [2.796624, 5.592891, 1.972949], [2.796624, 5.592891, 9.864743], [2.796624, 5.592891, 17.756537], [0.000142, 2.796464, 1.972949], [0.000142, 2.796464, 9.864743], [0.000142, 2.796464, 17.756537], [2.796376, 0.000109, 5.918846], [2.796376, 0.000109, 13.81064], [5.592858, 2.796536, 5.918846], [5.592858, 2.796536, 13.81064], [5.592858, 2.796536, 21.702434], [1.115917, 1.671458, 23.253239], [1.115917, 1.671458, 31.155686], [1.115917, 1.671458, 39.058133], [3.912417, 1.125042, 24.102852], [3.912417, 1.125042, 32.005299], [3.912417, 1.125042, 39.907746], [3.912417, 1.125042, 0.424807], [1.680583, 4.467958, 23.253239], [1.680583, 4.467958, 31.155686], [1.680583, 4.467958, 39.058133], [4.477083, 3.921542, 24.102852], [4.477083, 3.921542, 32.005299], [4.477083, 3.921542, 39.907746], [4.477083, 3.921542, 0.424807], [0.5728, 0.207609, 25.653657], [0.5728, 0.207609, 33.556104], [0.5728, 0.207609, 41.458551], [2.2237, 3.004109, 25.653657], [2.2237, 3.004109, 33.556104], [2.2237, 3.004109, 41.458551], [1.115917, 1.671458, 28.054076], [1.115917, 1.671458, 35.956523], [1.115917, 1.671458, 43.85897], [3.912417, 1.125042, 27.204462], [3.912417, 1.125042, 35.106909], [3.912417, 1.125042, 43.009356], [1.680583, 4.467958, 28.054076], [1.680583, 4.467958, 35.956523], [1.680583, 4.467958, 43.85897], [4.477083, 3.921542, 27.204462], [4.477083, 3.921542, 35.106909], [4.477083, 3.921542, 43.009356], [5.0202, 5.385391, 21.702434], [5.0202, 5.385391, 29.604881], [5.0202, 5.385391, 37.507328], [5.0202, 5.385391, 45.409775], [3.3693, 2.588891, 29.604881], [3.3693, 2.588891, 37.507328], [3.3693, 2.588891, 45.409775], [-0.0, -0.0, 23.678045], [-0.0, -0.0, 31.580492], [-0.0, -0.0, 39.482939], [2.7965, 2.7965, 23.678045], [2.7965, 2.7965, 31.580492], [2.7965, 2.7965, 39.482939], [2.7965, 2.7965, -0.0], [-0.0, -0.0, 27.629269], [-0.0, -0.0, 35.531716], [-0.0, -0.0, 43.434163], [2.7965, 2.7965, 27.629269], [2.7965, 2.7965, 35.531716], [2.7965, 2.7965, 43.434163], [2.860083, 5.322773, 25.653657], [2.860083, 5.322773, 33.556104], [2.860083, 5.322773, 41.458551], [5.529417, 2.526273, 25.653657], [5.529417, 2.526273, 33.556104], [5.529417, 2.526273, 41.458551], [2.732917, 0.270227, 21.702434], [2.732917, 0.270227, 29.604881], [2.732917, 0.270227, 37.507328], [2.732917, 0.270227, 45.409775], [0.063583, 3.066727, 29.604881], [0.063583, 3.066727, 37.507328], [0.063583, 3.066727, 45.409775]]}, "structure_after_relaxing_A": {"symbols": ["O", "O", "O", "O", "O", "O", "O", "O", "O", "O", "O", "O", "O", "O", "O", "O", "O", "O", "O", "O", "O", "O", "O", "O", "O", "O", "O", "O", "O", "O", "O", "O", "O", "Ti", "Ti", "Ti", "Ti", "Ti", "Ti", "Ti", "Ti", "Ti", "Ti", "Ti", "Ba", "Ba", "Ba", "Sr", "Sr", "Sr", "Ba", "Ba", "Sr", "Sr", "Sr", "O", "O", "O", "O", "O", "O", "O", "O", "O", "O", "O", "O", "O", "O", "O", "O", "O", "O", "O", "O", "O", "O", "O", "O", "O", "O", "O", "O", "O", "O", "O", "O", "O", "O", "O", "O", "O", "O", "O", "Sn", "Sn", "Sn", "Sn", "Sn", "Sn", "Sn", "Sn", "Sn", "Sn", "Sn", "Sn", "Sn", "Ca", "Ca", "Ca", "Ca", "Ca", "Ca", "Ca", "Ca", "Ca", "Ca", "Ca", "Ca", "Ca"], "cell": [[5.593, 0.0, 0.0], [0.0, 5.593, 0.0], [0.0, 0.0, 47.385386]], "positions": [[1.230204, 1.540079, 47.082943], [1.376608, 1.419903, 7.891685], [1.334976, 1.406981, 15.759299], [4.216579, 1.420073, 7.892041], [4.180076, 1.431248, 15.821793], [1.582847, 4.424336, 47.032491], [1.376421, 4.172927, 7.891547], [1.329271, 4.170524, 15.750239], [4.216392, 4.173097, 7.891903], [4.16725, 4.165405, 15.817623], [0.121647, 5.642058, 1.982167], [0.000269, 5.592803, 9.864743], [0.072938, 5.563833, 17.764565], [2.615907, 2.802086, 1.984754], [2.796196, 2.796617, 9.864743], [2.66143, 2.797377, 17.76434], [1.384435, 1.440058, 4.017047], [1.376608, 1.419903, 11.837801], [1.375112, 1.381156, 19.888711], [4.196826, 1.458266, 3.910219], [4.216579, 1.420073, 11.837444], [4.217901, 1.367916, 19.595261], [1.354338, 4.188381, 4.004305], [1.376421, 4.172927, 11.837938], [1.503196, 4.223259, 19.922721], [4.213408, 4.203777, 3.89915], [4.216392, 4.173097, 11.837582], [4.268464, 4.105618, 19.60175], [5.566754, 0.014073, 5.929024], [5.592731, 0.000197, 13.81064], [2.824, 2.804912, 5.921153], [2.796804, 2.796383, 13.81064], [3.111577, 2.629765, 21.64926], [-0.051878, 0.029253, -0.091789], [0.0, 0.0, 7.891794], [0.072598, 0.012537, 15.790118], [2.7965, 2.7965, 7.891794], [2.853765, 2.810837, 15.793319], [0.007508, -0.093362, 3.922403], [0.0, 0.0, 11.837691], [-0.021545, 0.116996, 19.751837], [2.773767, 2.713034, 3.967365], [2.7965, 2.7965, 11.837691], [2.84538, 2.915619, 19.752474], [2.793603, 5.555067, 1.990671], [2.796624, 5.592891, 9.864743], [2.803923, 5.616684, 17.760093], [-0.002117, 2.716395, 2.057569], [0.000142, 2.796464, 9.864743], [0.024911, 2.830723, 17.716547], [2.797712, -0.018152, 5.929452], [2.796376, 0.000109, 13.81064], [5.583689, 2.764124, 5.943494], [5.592858, 2.796536, 13.81064], [5.619458, 2.929403, 21.585723], [1.124237, 1.678152, 23.37011], [1.115917, 1.671458, 31.155686], [1.119886, 1.673233, 39.049037], [3.944744, 1.129573, 24.04357], [3.912417, 1.125042, 32.005299], [3.918353, 1.136405, 39.909914], [4.107312, 1.217387, 0.114791], [1.752452, 4.515263, 23.251823], [1.680583, 4.467958, 31.155686], [1.679206, 4.47055, 39.051628], [4.50634, 3.904586, 24.02348], [4.477083, 3.921542, 32.005299], [4.474275, 3.931255, 39.907278], [4.489864, 4.016988, 0.192483], [0.57347, 0.17694, 25.661936], [0.5728, 0.207609, 33.556104], [0.585177, 0.223191, 41.450378], [2.247654, 3.021959, 25.655524], [2.2237, 3.004109, 33.556104], [2.212603, 3.013484, 41.445252], [1.126609, 1.667313, 28.045849], [1.115917, 1.671458, 35.956523], [1.108345, 1.692497, 43.870345], [3.922033, 1.127766, 27.186274], [3.912417, 1.125042, 35.106909], [3.917244, 1.135038, 43.010007], [1.681628, 4.459893, 28.070208], [1.680583, 4.467958, 35.956523], [1.69501, 4.491603, 43.85264], [4.486719, 3.918866, 27.190765], [4.477083, 3.921542, 35.106909], [4.4706, 3.945558, 42.996051], [5.194414, 5.543146, 21.658632], [5.018806, 5.385377, 29.603994], [5.0202, 5.385391, 37.507328], [5.121496, 5.438372, 45.418319], [3.376974, 2.585943, 29.604884], [3.3693, 2.588891, 37.507328], [3.339319, 2.638586, 45.357567], [0.044565, -0.017398, 23.679048], [0.0, 0.0, 31.580492], [0.003079, 0.006024, 39.479506], [2.791856, 2.79273, 23.683764], [2.7965, 2.7965, 31.580492], [2.795817, 2.802011, 39.476129], [2.833034, 2.838568, -0.064347], [0.004667, -0.004634, 27.631366], [0.0, 0.0, 35.531716], [0.015321, 0.007539, 43.420405], [2.808478, 2.800895, 27.629607], [2.7965, 2.7965, 35.531716], [2.785012, 2.806459, 43.406679], [2.872829, 5.340748, 25.619676], [2.860083, 5.322773, 33.556104], [2.872051, 5.330827, 41.45751], [5.547453, 2.515463, 25.631049], [5.529417, 2.526273, 33.556104], [5.519161, 2.534798, 41.458744], [2.800618, 0.212741, 21.575212], [2.732814, 0.270485, 29.60554], [2.732917, 0.270227, 37.507328], [2.755199, 0.256007, 45.431408], [0.072853, 3.065188, 29.598645], [0.063583, 3.066727, 37.507328], [0.058766, 3.043147, 45.490079]]}}, "run_times": ["r²SCAN relaxation of a strained layer in the DFT code, 4 runs (20 atoms): 22 to 49 s each on 16 vCPUs (AMD EPYC, Intel Xeon).", "r²SCAN bands and permittivity of a strained layer in the DFT code, 2 runs (20 atoms): 80 to 134 s each on 16 vCPUs (AMD EPYC, Intel Xeon).", "r²SCAN, HSE06, dielectric-dependent hybrid and spin–orbit levels of a strained layer in the DFT code, 2 runs (20 atoms): 88 to 163 s each on 16 vCPUs (AMD EPYC).", "r²SCAN relaxation of the superlattice (120 atoms): 608 s on 16 vCPUs (Intel Xeon)."]}